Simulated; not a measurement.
{"formula": "LiTlSnSe2", "space_group": "C2/m", "property": "effective masses", "method": {"name": "r²SCAN+rVV10 without spin–orbit coupling or phonons, as the bare bands' conductivity masses, averaged over each edge's carriers at 300 K", "program": "The DFT code and BoltzTraP2 26.3.1", "known_error": "In our tests against HSE06 with spin–orbit coupling, r²SCAN's mean masses were 8% off for the electrons of 12 semiconductors and 13% off for the holes of nine, which were mostly too light."}, "notes": ["A carrier's mass is the harmonic mean over directions.", "The distance to the next band is the least at one k-point, among the states within 0.1 eV of the edge.", "Spin–orbit coupling on its heavy atoms can change the masses markedly.", "Coordinates of k are in the reciprocal axes of the conventional cell.", "The remaining notes are on the crystal's structure and ground state.", "Without spin–orbit coupling, a narrow gap in r²SCAN+rVV10 of a compound of Sb, Te, Hg or Tl can be too wide as well as too narrow."], "values": {"electron_mass_mₑ": 0.31, "electron_masses_by_direction_mₑ": {"along b": 0.2, "at 16° from c": 0.32, "at 16° from the normal to the bc plane": 0.69}, "electron_density_of_states_mass_mₑ": 0.54, "effective_density_of_conduction_states_at_300_K_per_cm3": 9.9e+18, "conduction_bottom_at": "near k = (0.69, 0, −0.46)", "distance_to_the_next_conduction_band_eV": 1.23, "hole_mass_mₑ": 0.43, "hole_masses_by_direction_mₑ": {"at 4° from a": 0.26, "at 4° from the normal to the ab plane": 0.56, "along b": 0.76}, "hole_density_of_states_mass_mₑ": 0.69, "effective_density_of_valence_states_at_300_K_per_cm3": 1.4e+19, "valence_top_at": "near k = (0.12, 0, 0.25)", "distance_to_the_next_valence_band_eV": 0.41}, "structure": {"cell": {"a": 16.46, "b": 4.142, "c": 10.002, "beta": 127.75}, "sites": [["Li", "4i", 0.0687, 0, 0.1825], ["Tl", "4i", 0.1972, 0, 0.6523], ["Sn", "4i", 0.4158, 0, 0.2146], ["Se", "4i", 0.1337, 0, 0.0025], ["Se", "4i", 0.3826, 0, 0.6411]], "relaxed_in": "r²SCAN+rVV10", "starting_structure": "a calculated one from the Alexandria database"}, "ground_state": {"method": "r²SCAN+rVV10", "program": "dft", "energy_above_hull_meV_per_atom": 29, "magnetic_order": "none"}, "run_times": {"this_property": ["r²SCAN+rVV10 single point with band energies, 6 runs (10 atoms, 81 k-points): from 9 s (bands at 60 k-points) to 26 s (bands at 320 k-points) on 16 vCPUs, summing to 95 s.", "r²SCAN+rVV10 single point with band energies (10 atoms, 81 k-points, bands at 2 k-points): 16 s on 4 vCPUs (Intel Xeon).", "BoltzTraP2, band interpolation and Boltzmann transport (10 atoms, 3 bands, 663 irreducible k-points): 28 s on 4 vCPUs (AMD EPYC).", "Together these used 28 vCPU-minutes."]}}